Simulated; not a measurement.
{"formula": "PdSe2", "space_group": "Pbca", "property": "an insulator's quasiparticle gap, as photoemission measures it", "method": {"name": "G₀W₀, starting from the crystal as relaxed in r²SCAN", "program": "dft", "settings": {"start": "PBE"}, "as_run": ["G₀W₀ from PBE, by the DFT code, on the structure that r²SCAN relaxed in the DFT code, with the screening's full dependence on frequency and without spin–orbit coupling or phonons."], "by_quantity": ["band gap, least direct gap: G₀W₀ from PBE"], "in_general": "One step of many-body perturbation theory corrects a starting functional's band edges for screened exchange and correlation. Excitons, phonons and spin–orbit coupling, which usually lower absorption edges, are left out. Started from r²SCAN it averaged 0.1 eV above 24 simple solids' measured gaps, and started from HSE06 0.3, scattering by 0.2. From r²SCAN, shallow filled d levels left gaps too narrow, by 1.4 eV in CuCl and 0.5 in ZnO, probably partly because our basis is incomplete. The DFT code calculates the quasiparticle levels. Our own scripts extrapolate them in plane waves and k-points, interpolate the corrections onto the crystal's denser bands, and for heavy atoms may estimate spin–orbit coupling from its effect in r²SCAN.", "caveats": ["One step of GW depends on its start. From PBE it usually leaves gaps too narrow, most with shallow filled d levels, or where it more than doubles PBE's gap."]}, "notes": ["G₀W₀ from PBE, by the DFT code, on the structure that r²SCAN relaxed in the DFT code, with the screening's full dependence on frequency and without spin–orbit coupling or phonons."], "caution": "Some of these results are doubtful; see the notes after them.", "structure": {"cell": {"a": 5.763, "b": 5.905, "c": 8.143}, "sites": [["Pd", "4a", 0, 0, 0], ["Se", "8c", 0.1113, 0.119, 0.4111]], "relaxed_in": "r²SCAN", "starting_structure": "a measured one from the Crystallography Open Database"}, "values": {"band_gap_by_G₀W₀_from_PBE_in_eV": 0.75, "least_direct_gap_by_G₀W₀_from_PBE_in_eV": 1.29, "excess_of_the_least_direct_gap_over_the_band_gap_by_G₀W₀_from_PBE_in_eV": 0.53}, "notes_on_the_results": {"notes": ["Band gap by G₀W₀: 0.75 eV, indirect, from Γ to a point near k = (0.32, 0.41, 0). The least direct gap is 1.29 eV, at a point near k = (0.29, 0, 0). Here k is in the reciprocal axes of the conventional cell.", "In PBE, G₀W₀'s two edge states lie 0.23 eV apart. With bare exact exchange in place of PBE's exchange and correlation they would lie 5.6 eV apart, so screening takes back 4.9 eV. The quasiparticles' weights Z are 0.72 at the top and 0.73 at the bottom.", "Convergence: 27 k-points, with the screening and the empty bands cut off at 100 eV, give an unconverged 0.71 eV. Extrapolating the mesh, from 8 and 27 points, changes that by +0.01 eV. Extrapolating the basis, by runs with harder PAW files and cutoffs of up to 260 eV on a coarser mesh, and by a remainder that is fitted to higher cutoffs in small cells, changes it by +0.03 eV. An edge lies between the mesh's points, where the correction is interpolated. The numerical error is about ±0.07 eV, mostly from the basis.", "So narrow a gap in PBE screens too strongly, and one step of GW from it is unreliable. Spin–orbit coupling changes r²SCAN's gap by under 0.02 eV."], "on_the_method": {"caveats": ["So narrow a gap in PBE screens too strongly, and one step of GW from it is unreliable.", "An edge lies between the mesh's points, where the correction is interpolated. The numerical error is about ±0.07 eV, mostly from the basis."], "uncertainty_of_the_calculation": {"band gap": "0.07 eV"}}}, "run_times": {"this_calculation": ["G₀W₀@PBE quasiparticle energies with their ground state, 4 runs (12 atoms): from 28 s (2 k-points, 729 bands, 100 eV screening cutoff) to 4.5 min (2 k-points, 1,433 bands, 165 eV screening cutoff) on 4 vCPUs (AMD EPYC), summing to 7.7 min.", "G₀W₀@PBE quasiparticle energies with their ground state, 2 runs (12 atoms): 2.6 min (3×3×3 k-mesh, 729 bands, 100 eV screening cutoff) and 3.4 min (2 k-points, 2,738 bands, 260 eV screening cutoff) on 16 vCPUs (AMD EPYC).", "r²SCAN single point with band energies, 2 runs (12 atoms, 90 k-points): 8 s (bands at 8 k-points) and 9 s (bands at 3 k-points) on 4 vCPUs (AMD EPYC).", "r²SCAN+SOC single point with band energies (12 atoms, 72 k-points, with a search for the band edges over many further k-points): 22 s on 16 vCPUs (AMD EPYC).", "Together these used 2.3 vCPU-hours."]}}